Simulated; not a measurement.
{"formula": "RbLiOs2O8", "space_group": "C2/m", "property": "Mössbauer parameters", "of": {"nucleus": "189Os"}, "method": {"name": "r²SCAN", "program": "dft", "known_error": "These runs use the DFT code's usual PAW data, as the ground state did."}, "notes": ["The parameters are for atoms at rest. Velocities are for the γ ray of 36.2 keV. The coupling is eQVzz, for the ground level's tabulated quadrupole moment Q of +860 mb (Stone, IAEA, INDC(NDS)-0833, 2021).", "The hyperfine field rests on the calculated magnetic order, leaves out its orbital and dipolar parts, which can be as large, and isn't given as a value. It has hardly been tested at this nucleus, and may be several times off.", "The isomer shift is against a source of ¹⁸⁹Ir, from the density at the nucleus by a straight line that is fitted to the measured shifts of 5 sites. So few sites, none of them in an alloy, make the known error itself unsure, and three of them are complex ions, which we calculated in salts of our own choice. We haven't compared this nucleus's calculated couplings with measured ones.", "Spin–orbit coupling is left out, which can move the gradients at and beside Os. In our tests it moved some heavy elements' by next to nothing, and Bi's in Bi₂Se₃ by over half.", "The gradients are those of the magnetic state, whose order, uneven filling of the orbitals or slight distortion can give a site a gradient or an asymmetry that the structure's symmetry forbids.", "The gradient at Os depends on how its open d shell is filled, which spin–orbit coupling, left out here, can change. In our tests on four salts of Fe with nearly degenerate d orbitals, the splittings were mostly 1.6 to 3 times too large.", "The remaining notes are on the crystal's structure and ground state.", "r²SCAN can choose the wrong magnetic order, or give one to a crystal that really has none."], "caution": "The crystal's structure or ground state is in some doubt; see the notes after the results.", "values": {"sites": {"Os": {"isomer_shift_mm_per_s": -2.77, "quadrupole_coupling_mm_per_s": -7.0, "Vzz_1e21_V_per_m2": -9.83, "asymmetry": 0.38, "Vzz_axis": "along a", "contact_hyperfine_field_T": null}}}, "structure": {"cell": {"a": 8.362, "b": 5.954, "c": 8.169, "beta": 95.99}, "sites": [["Rb", "2a", 0, 0, 0], ["Li", "2c", 0, 0, 0.5], ["Os", "4i", 0.3856, 0, 0.7033], ["O", "4i", 0.2455, 0, 0.5319], ["O", "4i", 0.3264, 0, 0.9015], ["O", "8j", 0.0084, 0.2489, 0.309]], "relaxed_in": "r²SCAN", "starting_structure": "a calculated one from the Alexandria database"}, "ground_state": {"method": "r²SCAN", "program": "dft", "energy_above_hull_meV_per_atom": 35, "magnetic_order": "antiferromagnetic"}, "notes_on_the_results": {"notes": ["At Os the calculation gives a contact hyperfine field of size 11.6 T.", "By Löwdin's projections in the DFT code, Os's d orbitals hold 5.54 electrons, and dxy + dx²−y² − (dxz + dyz)/2 − dz² is −0.37, with z along the axis of Vzz. These counts move charge from anions to cations, so they compare only between sites with like neighbours, and to about 0.03 electron. A positive imbalance makes Vzz more positive, but uneven p orbitals, which aren't counted, often outweigh it.", "The remaining notes are on the crystal's structure and ground state.", "In r²SCAN, a gap as narrow as this crystal's is often half the real one, or less."]}, "run_times": {"this_property": ["r²SCAN single point with electric field gradients (24 atoms, 120 k-points, spin-polarised): 49 s on 16 vCPUs (Intel Xeon).", "r²SCAN single point (24 atoms, 120 k-points, spin-polarised): 49 s on 16 vCPUs (Intel Xeon).", "Together these used 26 vCPU-minutes."]}}